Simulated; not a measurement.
{"property": "core-level binding energies and their shifts (XPS)", "surface": "fluorinated monoclinic HfO₂(001), with 7.6 bridging F per nm²", "species": "SiF4 (silicon tetrafluoride), after a reaction on the surface. It is split into F3Si (bonded to the surface's Hf and O) and F (bonded to the surface's Hf). Within the adsorbate 1 Si–F bond opened.", "structure_from": "r²SCAN+rVV10 in our DFT code relaxed it, after a search with a learned potential. That search was for the whole adsorbate and met this product on the way, so other products may lie lower, and the barrier to it wasn't calculated. In that functional it lies at -1.59 eV from the clean slab and the free adsorbate.", "series": ["Core levels of the products of the adsorption of the compounds SiX4 on fluorinated monoclinic HfO₂(001), with 7.6 bridging F per nm², changing the ligands", "Core levels of the products of the adsorption of SiF4 on monoclinic HfO₂(001), changing how the surface is ended"], "slab": "The slab was cut from the bulk crystal, with 4 trilayers, of which the lowest is held. Water was split on it, at places that were sought with the learned potential PET-MAD and ranked in r²SCAN+rVV10, and each OH was then replaced by F. Its back has the same ending, which is held too. Here its cell has 20 F, 56 O, 32 Hf and Si in all, on 1.06 nm², which makes 0.95 of the added species per nm². A form in which half of the F have changed places with O is lower by about 0.01 eV for each F. The clean face is metastable, as a rearranged form of a slab of 104 atoms lies about 0.2 eV lower in r²SCAN+rVV10.", "definition": "A binding energy is the energy that takes one electron out of that atom's core shell, with the other electrons relaxed and the nuclei held, as in the main line of an X-ray photoelectron spectrum (XPS). It counts from the clean face's vacuum level, with the substrate's own lines held where they are on the clean face, as spectra are aligned in practice. A measured spectrum counts from the sample's Fermi level, and so lies several eV lower, so it's the distances between the lines here, the substrate's included, that compare with one. A shift is this line less the other, so that a positive one is a higher binding energy. Its initial-state part is the change in the depth of the shell's Kohn–Sham level without a hole, and its final-state part is the rest, which is negative where the hole is better screened. Satellites, multiplets and vibrations are left out.", "method": "Plane-wave PAW DFT in VASP 6.6.1, in r²SCAN, HSE06 and PBEsol, all on that one structure, with a cutoff of 450 eV, real-space projectors, Gaussian smearing of 0.05 eV, the Γ point, and the Coulomb kernel cut off across the vacuum. The PAW files are F, O, Hf_sv_GW and Si_GW. Each energy is the difference of two self-consistent total energies, with and without the hole (ΔSCF). The hole is spherical and has no spin, and the rest of the core is frozen. The runs have no spin. The electron leaves the slab. Our own classical correction turns the thin slab, with a hole in every cell, into a thick solid with one hole. It treats the hole as a charge in a layered dielectric (after Komsa and Pasquarello, Phys. Rev. Lett. 110, 095505, 2013), whose permittivity is the slab's own answer to a field in r²SCAN. With a hole the bands' fillings are held, with few or no empty bands, so VASP's warnings of too few bands and of their order are expected. The energy is minimised until a step gains under 3 meV, or for at most 16 steps (twice, if those still gain over 30), in PBEsol from the ground state's orbitals, and then in each other functional from the last one's. That aims at the state which grows out of the ground state, though where the hole pulls an empty level down, electrons can drift into it. Charges are Bader's, from critic2, and count the hole's own. They're only a rough guide to a shift, since a hole makes its atom's basin swell, and the border between two atoms of one element moves easily. So a species' gain of Bader electrons overstates what the hole draws from the slab, most of all where its atom is bonded to the surface. A bond here is a distance within about 0.4 Å of the sum of two covalent radii.", "scale": "The calculation gives only differences, so each functional is made to match one measured line of each element, which no shift depends on: Si 2p3/2 at 107.1 eV in SiH4 gas (our estimate from the 107.3 eV that Ozaki et al., 2016 give for Si 2p, which we take for the doublet's centre); F 1s at 694.31 eV in HF gas (as given by Beach, 1985); Hf 4f7/2 at 14.2 eV from the Fermi level in hafnium (as given by the X-Ray Data Booklet), with HSE06 made to match r²SCAN on HfCl4 gas instead; O 1s at 539.9 eV in H2O gas (as given by Ozaki et al., 2016). ", "known_errors": "Our lab check was on OH, water and small molecules on oxides, half of them on TiO₂. r²SCAN missed 14 measured shifts between two lines of one element in one sample by 0.30 eV on average, or 11% of their mean size (HSE06 by 0.31 eV and PBEsol by 0.29 eV), and by 1.1 at most, and had the right sign in 14 of the 14 of 0.2 eV or more. It missed 4 distances between lines of unlike elements by 0.34 eV on average, or 0.16% (HSE06 by 0.26 eV and PBEsol by 0.53 eV), and by 0.5 at most. That met our own marks. It had no case like this one, with such a species on this sort of substrate, so these values' errors may be larger. A transition metal's own line in a compound is less sure: r²SCAN missed 6 measured shifts of Ti, Cr, Fe and Co between gases by 0.45 eV on average, or 18% (HSE06 by 0.30 eV). The scale of Hf is set in a metallic crystal, and carries over to other materials less well. On such scales r²SCAN's binding energies of gases were off from measurements by -0.1 to +0.1 eV for Sn, -1.2 to -0.3 eV for Ti, -1.1 to -0.3 eV for Cr, +0.3 to +0.4 eV for Fe and +0.2 to +0.9 eV for Co (at most 0.3%), and no other element was tested. A distance between such a line and another element's has that error too, and shifts between like compounds should be surer. On the molecules by which we chose the PAW files, r²SCAN's shifts differed on average from those of all-electron PySCF, whose whole core relaxes, by 0.18 eV for Si (7%; 6 molecules; 0.11 eV in the final-state part alone), 0.03 eV for F (3%; 8 molecules; 0.01 eV in the final-state part alone), 0.04 eV for Hf (2%; 3 molecules; 0.25 eV in the final-state part alone) and 0.03 eV for O (2%; 8 molecules; 0.05 eV in the final-state part alone). In tests on a few insulators and semiconductors, a line moved by 0.03 eV on average and 0.16 at most with the holes twice as far apart, at the same coverage (21 holes, in PBEsol); by 0.03 eV on average and 0.10 at most with a thicker slab (9 holes, in PBEsol); by 0.01 eV on average and 0.08 at most with a finer k-mesh (15 holes, in PBEsol); by 0.03 eV on average and 0.13 at most with a cutoff of 600 eV and exact projectors (9 holes, in r²SCAN). Between our thin slabs of one compound, the distance of the substrate's own lines from each other varies by up to about 0.4 eV (0.7 in SrTiO₃). No shift of a surface species from a free molecule was checked against measurements, and such a one also has the error of the face's vacuum level. The lines are for this coverage, and include the field of the species in the other cells. In three PBEsol tests outside metals, a quarter of the coverage moved a line by 0.14 to 0.37 eV, or 14 to 27% of the species' change to the vacuum level. A line also depends on its structure: bonds 0.02 Å shorter moved one molecule's Hf 4f by 0.22 eV.", "substrate": {"about": "Its own lines are of a hole on one atom near the clean slab's middle, which is only 5 Å under its outermost atoms, moved by their initial-state shifts to the mean of that element's atoms there.", "binding_energy_eV": {"Hf 4f7/2": {"r²SCAN": 22.56, "HSE06": 22.59, "PBEsol": 22.15}, "O 1s": {"r²SCAN": 536.44, "HSE06": 536.48, "PBEsol": 536.52}}, "standard_deviation_of_those_atoms'_levels_in_r²SCAN_eV": {"Hf": 0.04, "O": 0.17}, "electronic_permittivity_in_the_slab's_middle_in_r²SCAN": 4.3, "change_of_the_vacuum_level_from_the_clean_face's_in_r²SCAN_eV": 0.28}, "lines": [{"line": "Si 2p3/2", "atom": "Si1", "which_is": "Si in F3Si, bonded to 3 F, and to O of the surface", "atoms_like_it_with_itself": 1, "bond_lengths_ang": {"F": [1.55, 1.56, 1.62], "surface O": [1.6]}, "height_over_the_clean_face's_outermost_heavy_atom_ang": 1.3, "binding_energy_eV": {"r²SCAN": 110.33, "HSE06": 110.45, "PBEsol": 110.0}, "shifts": [{"from": "free SiF4's Si bonded to 4 F", "eV": {"r²SCAN": -1.54, "HSE06": -1.52, "PBEsol": -1.59}, "initial-state_part_in_r²SCAN_eV": 0.2, "final-state_part_in_r²SCAN_eV": -1.74}], "in_r²SCAN": {"bader_charge_without_and_with_the_hole_e": [3.25, 3.57], "species'_gain_of_bader_electrons_with_the_hole": 0.3, "correction_for_the_hole's_images_already_included_eV": 3.28}}, {"line": "F 1s", "atom": "F2", "which_is": "F, bonded to Hf of the surface", "atoms_like_it_with_itself": 1, "bond_lengths_ang": {"surface Hf": [1.91]}, "height_over_the_clean_face's_outermost_heavy_atom_ang": 0.8, "binding_energy_eV": {"r²SCAN": 689.89, "HSE06": 689.85, "PBEsol": 689.89}, "shifts": [{"from": "free SiF4's F bonded to Si", "eV": {"r²SCAN": -4.68, "HSE06": -4.71, "PBEsol": -4.64}, "initial-state_part_in_r²SCAN_eV": -2.0, "final-state_part_in_r²SCAN_eV": -2.68}], "in_r²SCAN": {"bader_charge_without_and_with_the_hole_e": [-0.68, 0.04], "species'_gain_of_bader_electrons_with_the_hole": 0.25, "correction_for_the_hole's_images_already_included_eV": 3.11}}, {"line": "F 1s", "atom": "F3", "which_is": "F in F3Si, bonded to Si, and to Hf of the surface", "atoms_like_it_with_itself": 1, "bond_lengths_ang": {"Si": [1.62], "surface Hf": [2.38]}, "height_over_the_clean_face's_outermost_heavy_atom_ang": 1.0, "binding_energy_eV": {"r²SCAN": 693.76, "HSE06": 693.74, "PBEsol": 693.6}, "shifts": [{"from": "free SiF4's F bonded to Si", "eV": {"r²SCAN": -0.81, "HSE06": -0.81, "PBEsol": -0.93}, "initial-state_part_in_r²SCAN_eV": 0.98, "final-state_part_in_r²SCAN_eV": -1.79}], "in_r²SCAN": {"bader_charge_without_and_with_the_hole_e": [-0.83, -0.03], "species'_gain_of_bader_electrons_with_the_hole": 0.14, "correction_for_the_hole's_images_already_included_eV": 3.24}}, {"line": "F 1s", "atom": "F4", "which_is": "F in F3Si, bonded to Si", "atoms_like_it_with_itself": 2, "bond_lengths_ang": {"Si": [1.56]}, "height_over_the_clean_face's_outermost_heavy_atom_ang": 2.1, "binding_energy_eV": {"r²SCAN": 693.27, "HSE06": 693.26, "PBEsol": 693.18}, "shifts": [{"from": "free SiF4's F bonded to Si", "eV": {"r²SCAN": -1.3, "HSE06": -1.29, "PBEsol": -1.35}, "initial-state_part_in_r²SCAN_eV": 0.03, "final-state_part_in_r²SCAN_eV": -1.33}], "in_r²SCAN": {"bader_charge_without_and_with_the_hole_e": [-0.81, 0.02], "species'_gain_of_bader_electrons_with_the_hole": 0.13, "correction_for_the_hole's_images_already_included_eV": 3.45}}, {"line": "Hf 4f7/2", "atom": "Hf5", "which_is": "surface Hf bonded to 4 O and 2 F, and to F of the species", "atoms_like_it_with_itself": 2, "bond_lengths_ang": {"O": [1.92, 2.05, 2.12, 2.22], "F": [2.09, 2.16], "species F": [2.38]}, "height_over_the_clean_face's_outermost_heavy_atom_ang": -1.1, "binding_energy_eV": {"r²SCAN": 22.82, "HSE06": 22.86, "PBEsol": 22.41}, "shifts": [{"from": "the substrate's own line", "eV": {"r²SCAN": 0.26, "HSE06": 0.27, "PBEsol": 0.27}, "initial-state_part_in_r²SCAN_eV": -0.09, "final-state_part_in_r²SCAN_eV": 0.35}], "in_r²SCAN": {"bader_charge_without_and_with_the_hole_e": [2.67, 2.85], "range_of_the_like_atoms'_initial-state_shifts_from_this_one_eV": [0.0, 0.32], "correction_for_the_hole's_images_already_included_eV": 2.85}}, {"line": "O 1s", "atom": "O6", "which_is": "surface O bonded to 2 Hf, and to Si of the species", "atoms_like_it_with_itself": 1, "bond_lengths_ang": {"Hf": [2.15, 2.2], "species Si": [1.6]}, "height_over_the_clean_face's_outermost_heavy_atom_ang": -0.1, "binding_energy_eV": {"r²SCAN": 538.13, "HSE06": 538.19, "PBEsol": 538.11}, "shifts": [{"from": "the substrate's own line", "eV": {"r²SCAN": 1.7, "HSE06": 1.71, "PBEsol": 1.6}, "initial-state_part_in_r²SCAN_eV": 0.64, "final-state_part_in_r²SCAN_eV": 1.06}], "in_r²SCAN": {"bader_charge_without_and_with_the_hole_e": [-1.48, -0.86], "correction_for_the_hole's_images_already_included_eV": 3.05}}], "agreement_of_the_functionals": {"shifts_whose_sign_they_agree_on": 6, "shifts_whose_sign_they_disagree_on": 0, "their_mean_span": "0.07 eV, or 4% of the shifts' mean size"}, "clean_face's_top_atoms'_binding_energies_in_r²SCAN_eV": ["F bonded to 2 Hf, 0.0 Å deep: 690.91", "Hf bonded to 4 O and 2 F, 1.1 Å deep: 22.73", "O bonded to 2 Hf, 0.2 Å deep: 535.68", "Hf bonded to 5 O and 2 F, 1.4 Å deep: 22.87", "O bonded to 3 Hf, 1.7 Å deep: 536.38", "O bonded to 4 Hf, 2.5 Å deep: 536.84", "F bonded to 2 Hf, 0.6 Å deep: 691.46"], "structure": {"about": "In Å, with z along the outward normal. The atoms with lines are numbered, and the rest of the species and the slab's nearest atoms follow.", "cell_ang": [[10.179, 0.0, 0.0], [0.0, 10.368, 0.0], [0.0, 0.0, 23.0]], "atoms": ["Si1 0.00 0.00 0.00", "F2 3.13 -0.36 -0.46", "F3 -1.55 -0.31 -0.35", "F4 -0.04 1.35 0.79", "Hf5 -2.66 -0.86 -2.37", "O6 0.75 0.16 -1.40", "F 0.48 -1.14 0.93", "Hf 2.53 -0.86 -2.20", "O -4.00 0.24 -1.54", "O -1.37 0.56 -3.08", "F -3.62 -2.37 -1.30", "O -3.17 -2.37 -3.76", "Hf 0.32 1.69 -2.86", "F -0.97 -2.16 -2.02", "O -3.68 0.15 -4.06", "F 4.13 -2.17 -2.06", "F 1.52 2.66 -1.43", "O 1.39 0.18 -3.94", "F 1.42 -2.40 -1.28", "O 3.73 0.55 -3.05", "Hf -4.72 1.63 -2.69", "F -0.96 3.09 -1.95", "Hf -4.66 -3.59 -2.71", "Hf -2.13 1.24 -4.99", "Hf -4.30 -1.38 -5.40"]}, "run_times": ["the ground state of a slab in VASP, in PBEsol and then r²SCAN and then HSE06, with its answer to a field (109 atoms): 2,643 s on 16 vCPUs (AMD EPYC).", "a core hole of a slab in VASP, in PBEsol and then r²SCAN and then HSE06, 6 runs (109 atoms): 1,246 to 1,555 s each on 16 vCPUs (AMD EPYC, Intel Xeon)."]}